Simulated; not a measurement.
{"formula": "KPb2IO6", "space_group": "P2_1/c", "property": "electric field gradients and quadrupole couplings", "method": {"name": "r²SCAN", "program": "dft", "known_error": "In our tests on 74 crystals, 83 quadrupole couplings of various elements lay typically 10% from the measured ones, and within 25% four times in five, though small ones can be far off."}, "notes": ["The gradients are for atoms at rest. Vzz is the tensor's principal value of largest size. A coupling is the size of eQVzz/h, for the isotope's tabulated quadrupole moment Q (Stone, IAEA, INDC(NDS)-0833, 2021). A site's number counts its element's sites in the structure's order.", "Spin–orbit coupling is left out, which can move the gradients at and beside Pb and I. In our tests it moved some heavy elements' by next to nothing, and Bi's in Bi₂Se₃ by over half.", "We haven't compared a gradient at Pb with measurement, so the known error doesn't cover it.", "The remaining notes are on the crystal's structure and ground state.", "The gap in r²SCAN is typically 20 to 30% too narrow, by our tests.", "With spin–orbit coupling a gap in r²SCAN is usually too narrow, so it needn't be nearer the real one than the gap without."], "caution": "Some of these results are doubtful; see the notes after them.", "structure": {"cell": {"a": 5.617, "b": 6.734, "c": 10.213, "beta": 122.97}, "sites": [["K", "2a", 0, 0, 0], ["Pb", "4e", 0.2172, 0.0578, 0.7274], ["I", "2d", 0.5, 0, 0.5], ["O", "4e", 0.2093, 0.1483, 0.4986], ["O", "4e", 0.2453, 0.7146, 0.9135], ["O", "4e", 0.3732, 0.0908, 0.2969]], "relaxed_in": "r²SCAN", "starting_structure": "a calculated one from the Alexandria database"}, "values": {"sites": {"K": {"Vzz_1e21_V_per_m2": -2.74, "asymmetry": 0.57, "isotope": "39K", "quadrupole_coupling_size_MHz": 4.0, "highest_NQR_line_MHz": 2.11}, "Pb": {"Vzz_1e21_V_per_m2": -16.4, "asymmetry": 0.55}, "I": {"Vzz_1e21_V_per_m2": -5.34, "asymmetry": 0.91, "Vzz_axis": "towards a neighbouring O", "isotope": "127I", "quadrupole_coupling_size_MHz": 88.8, "highest_NQR_line_MHz": 23.8}, "O1": {"Vzz_1e21_V_per_m2": 12.4, "asymmetry": 0.34, "isotope": "17O", "quadrupole_coupling_size_MHz": 7.7, "highest_NQR_line_MHz": 2.26}, "O2": {"Vzz_1e21_V_per_m2": 14.4, "asymmetry": 0.33, "isotope": "17O", "quadrupole_coupling_size_MHz": 8.89, "highest_NQR_line_MHz": 2.61}, "O3": {"Vzz_1e21_V_per_m2": 13.5, "asymmetry": 0.29, "isotope": "17O", "quadrupole_coupling_size_MHz": 8.33, "highest_NQR_line_MHz": 2.46}}}, "ground_state": {"method": "r²SCAN", "program": "dft", "energy_above_hull_meV_per_atom": 0, "magnetic_order": "none"}, "notes_on_the_results": {"notes": ["By Löwdin's projections, I's p orbital along the axis of Vzz holds 0.83 electrons, and the two across it 0.83 each on average. These counts move charge from anions to cations, so they compare only between sites with like neighbours, and to about 0.03 electron. In our tests an imbalance of under 0.2 electron followed the gradient poorly.", "Where the asymmetry is near 1, Vzz's sign and axis say little."]}, "run_times": {"this_property": ["r²SCAN single point with electric field gradients (20 atoms, 120 k-points): 8 s on 16 vCPUs (Intel Xeon).", "r²SCAN single point (20 atoms, 120 k-points): 12 s on 16 vCPUs (Intel Xeon).", "Together these used 5.3 vCPU-minutes."]}}